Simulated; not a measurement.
{"formula": "ErTaO4", "space_group": "C2/c", "property": "elastic stiffness", "method": {"name": "r²SCAN, from the stresses under strains of about 1% with the atoms relaxed, at 0 K", "program": "our DFT code", "known_error": "In our tests of r²SCAN on semiconductors and insulators without moments, the bulk modulus was typically 6% from the measured one (167 crystals), and the shear modulus 4%, mostly too high (57)."}, "notes": ["The constants are the independent ones, in Voigt's notation, with x along a and y in the plane of a and b.", "The first three moduli are a polycrystal's, as Hill's means of Reuss's and Voigt's bounds, and they give the sound speeds and the Debye temperature. The hydrostatic bulk modulus is a single crystal's, in the limit of zero pressure. The minimum conductivity is Cahill's estimate of what vibrations alone would carry in the same solid fully disordered, at high temperature, and isn't the crystal's.", "An elastically stable crystal can still have unstable vibrations.", "With 4f held in the core, any softening from those electrons' order or their response to a strain is left out. In our tests on 19 such crystals of trivalent lanthanides, eight of them elements, the bulk modulus was typically 4% from the measured one.", "The values leave out spin–orbit coupling.", "The remaining notes are on the crystal's structure and ground state.", "Er is calculated as trivalent, with its 4f electrons held in the core, so their moment and levels are left out. Its PAW file is pslibrary's, regenerated with an added f projector that was set by agreement with VASP.", "The gap in r²SCAN is usually too narrow, but the 4f levels that are left out, above all Pr's and Tb's, can really lie inside a wide gap, and make the real one narrower still.", "The ground state's values with spin–orbit coupling are our DFT code's without it, plus the changes that VASP finds in r²SCAN, since our DFT code can't add it with our PAW files that hold 4f electrons in the core."], "values": {"bulk_modulus_GPa": 173, "shear_modulus_GPa": 80.7, "young_modulus_GPa": 209, "poisson_ratio": 0.3, "elastically_stable": true, "elastic_constants_GPa": {"C11": 305, "C12": 92.1, "C13": 163, "C22": 261, "C23": 99.6, "C33": 308, "C44": 67.1, "C55": 105, "C66": 70.8, "C15": 9.4, "C25": -8.3, "C35": -24.7, "C46": -6.5}, "density_g_per_cm3": 9.54, "hydrostatic_bulk_modulus_GPa": 171, "bulk_modulus_bounds_GPa": [171, 176], "shear_modulus_bounds_GPa": [78.2, 83.1], "universal_anisotropy_index": 0.35, "bulk_over_shear_modulus": 2.15, "young_moduli_along_x_y_z_GPa": [207, 221, 202], "linear_compressibilities_along_x_y_z_per_TPa": [1.62, 2.68, 1.56], "longitudinal_sound_speed_km_per_s": 5.43, "transverse_sound_speed_km_per_s": 2.91, "mean_sound_speed_km_per_s": 3.25, "debye_temperature_K": 423, "minimum_lattice_thermal_conductivity_W_per_m_K": 1.2}, "structure": {"cell": {"a": 6.944, "b": 10.861, "c": 5.038, "beta": 130.93}, "sites": [["Er", "4e", 0, 0.1311, 0.25], ["Ta", "4e", 0, 0.603, 0.25], ["O", "8f", 0.1598, 0.289, 0.6605], ["O", "8f", 0.2452, 0.4687, 0.2148]], "relaxed_in": "r²SCAN", "starting_structure": "a calculated one from the Materials Project"}, "ground_state": {"method": "r²SCAN", "program": "our DFT code", "energy_above_hull_meV_per_atom": 0, "magnetic_order_without_4f_moments": "none"}, "run_times": {"this_property": ["Our DFT code, r²SCAN relaxation in a fixed cell for the elastic constants, 4 runs (12 atoms, 144 k-points): from 13 s (6 steps) to 41 s (5 steps) on 4 vCPUs, summing to 1.9 min.", "Our DFT code, r²SCAN relaxation in a fixed cell for the elastic constants, 4 runs (12 atoms, 144 k-points): from 6 s (2 steps) to 18 s (5 steps) on 16 vCPUs, summing to 47 s.", "Our DFT code, r²SCAN relaxation in a fixed cell for the elastic constants (12 atoms, 144 k-points, 5 steps): 4 s on one H100 GPU.", "Together these used 20 vCPU-minutes and 4 s of an H100."]}}